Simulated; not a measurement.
{"formula": "RbBO2", "space_group": "R-3c", "property": "relaxed structure and ground state", "method": {"name": "vdW-DF2", "program": "VASP 6.6.1", "in_general": "The crystal is relaxed with density functional theory in VASP, a plane-wave PAW code, using vdW-DF2, a nonlocal van der Waals functional, with spin. DFT starts from a learned potential's guess (PET-MAD or PET-OMat) where that lies near the starting structure, and from the starting structure too where the guess goes far. A few collinear magnetic orders are tried wherever a moment survives, and the relaxation keeps the starting symmetry unless such an order lowers it. All this is at 0 K, for perfectly ordered crystals, without zero-point energy, spin–orbit coupling or a Hubbard U. VASP gives the energies, forces and stresses, and our own optimiser moves the atoms and the cell, with the stress corrected for the finite cutoff."}, "values": {"volume_Å3_per_atom": 16.84, "density_g_per_cm3": 3.16, "formation_energy_eV_per_atom": -2.522, "band_gap_eV": 3.68, "least_direct_gap_eV": 3.68, "magnetic_order": "none"}, "structure": {"cell": {"a": 13.388, "c": 7.811}, "sites": [["Rb", "18e", 0.4378, 0, 0.25], ["B", "18e", 0.1095, 0, 0.25], ["O", "18e", 0.2084, 0, 0.25], ["O", "18e", 0.8955, 0, 0.25]], "relaxed_in": "vdW-DF2", "starting_structure": "a measured one from the Crystallography Open Database", "before_relaxation": {"space_group": "R-3c", "cell": {"a": 13.157, "c": 7.743}, "sites": [["Rb", "18e", 0.4382, 0, 0.25], ["B", "18e", 0.1092, 0, 0.25], ["O", "18e", 0.2091, 0, 0.25], ["O", "18e", 0.8954, 0, 0.25]]}}, "measured": ["Measured at an unlisted temperature: a = 13.157 Å and c = 7.743 Å (Schmid and Schnick, Acta Crystallographica C, 2004; COD 2014187). The relaxed volume is 4.5% larger. In the measured cell, the relaxed fractional coordinates put every atom within 0.01 Å of its measured place."], "notes_on_the_results": {"notes": ["Relaxed RbBO₂: space group R-3c, 24 atoms in the primitive cell, 16.84 Å³ per atom, 3.16 g/cm³", "Neighbours: Rb has 7 O (4 at 2.96, 2 at 3.03 and 1 at 3.07 Å). B has 3 O (1 at 1.32 and 2 at 1.43 Å). O1 has 1 B at 1.32 Å and 5 Rb (2 at 2.96, 2 at 3.03 and 1 at 3.07 Å). O2 has 2 B at 1.43 Å (125° apart) and 2 Rb at 2.96 Å. The shortest Rb–B distance is 3.30 Å and Rb–Rb 3.56 Å.", "Formation energy: −2.522 eV per atom, from bcc Rb (space group Im-3m), α-rhombohedral B (space group R-3m) and O₂ molecules.", "Magnetism: no moments survive from a start with parallel spins.", "Band gap (vdW-DF2): 3.68 eV, direct, at Γ."]}, "run_times": {"this_calculation": ["The learned potential PET-MAD, first guess at the structure, which DFT may not use (24 atoms): 9 s on 4 vCPUs (AMD EPYC).", "VASP, vdW-DF2 single point, 2 runs (24 atoms): 2.2 min (4×4×4 k-mesh) and 3.4 min (3×3×3 k-mesh, spin-polarised, light settings) on 32 vCPUs.", "The learned potential PET-OMat, finite-difference Hessian to precondition DFT's relaxation (24 atoms): 8 s on 4 vCPUs (Intel Xeon).", "VASP, vdW-DF2 relaxation (24 atoms, 3×3×3 k-mesh, 5 steps): 5.9 min on 32 vCPUs (AMD EPYC).", "VASP, vdW-DF2 single point with band energies (24 atoms, 3×3×3 k-mesh, bands at 45 k-points): 3.1 min on 32 vCPUs (AMD EPYC).", "Together these used 7.8 vCPU-hours."]}}